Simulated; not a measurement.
{"formula": "KTl2BiBr6", "space_group": "R3", "property": "refractive index and optical absorption", "method": {"name": "r²SCAN with spin–orbit coupling, by independent particles, with the shift that would give HSE06's gap without the coupling, and without excitons, local fields or phonons", "program": "dft", "known_error": "In our tests it missed 15 measured gaps of compounds of Tl, Pb or Bi by 0.4 eV on average, mostly too low, and eight refractive indices were 4% too high."}, "notes": ["Each transition is smeared by 0.1 eV, which limits how well an onset is placed.", "In our tests on five halides of Tl or Pb, HSE06's gap with the coupling was 0.4 to 1.0 eV narrower than the measured one.", "The remaining notes are on the crystal's structure and ground state.", "Without spin–orbit coupling, the gap in r²SCAN+rVV10 of a compound of Pb, Bi or Po can be far wider than the real one, as it is in PbTe and Bi₂Te₃.", "With spin–orbit coupling a gap in r²SCAN+rVV10 is usually too narrow, so it needn't be nearer the real one than the gap without."], "caution": "The crystal's structure or ground state is in some doubt; see the notes after the results.", "structure": {"cell": {"a": 8.225, "c": 19.026}, "sites": [["K", "3a", 0, 0, 0], ["Tl", "3a", 0, 0, 0.2212], ["Tl", "3a", 0, 0, 0.7373], ["Bi", "3a", 0, 0, 0.5134], ["Br", "9b", 0.0184, 0.738, 0.6071], ["Br", "9b", 0.0681, 0.3426, 0.1021]], "relaxed_in": "r²SCAN+rVV10", "starting_structure": "a calculated one from the Alexandria database"}, "values": {"refractive_index_at_long_wavelengths": 2.08, "electronic_permittivity": 4.33, "refractive_index_at_589_nm": 2.22, "refractive_index_at_589_nm_by_polarisation": {"across c": 2.23, "along c": 2.19}, "birefringence_at_long_wavelengths": 0.04, "birefringence_at_589_nm": 0.045, "abbe_number": 9.1, "onset_of_direct_absorption_at_1_per_μm_eV": 3.05, "onset_above_band_gap_eV": 0.0, "onset_of_direct_absorption_at_10_per_μm_eV": 3.22, "direct_absorption_at_589_nm_per_μm": 0, "efficiency_of_an_ideal_solar_cell_0.5_μm_thick_by_direct_absorption_percent": 4.0}, "ground_state": {"method": "r²SCAN+rVV10", "program": "dft", "energy_above_hull_meV_per_atom": 53, "magnetic_order": "none"}, "notes_on_the_results": {"notes": ["Every transition is moved up by 0.42 eV, which without the coupling would make the least direct gap 3.96 eV, as in HSE06. The coupling narrows r²SCAN's least direct gap by 0.91 eV, to 2.63 eV, which the shift makes 3.05 eV. The band gap is taken as 3.05 eV too, since the change in r²SCAN's would leave the one in HSE06 at 3.06 eV, above that direct gap.", "All polarisations reach 1 per μm together, at 3.05 eV.", "Up to 10 eV, the mean ε₂, smoothed by 0.1 eV, has peaks of 3.7 at 3.4 eV, 4.9 at 4.6 eV and 5.7 at 6.1 eV.", "Sunlight (AM1.5G) offers 1.6 mA/cm² above the band gap of 3.05 eV, of which a film 500 nm thick on a mirror, with no reflection at its front, absorbs 1.6. With only the radiative loss of a perfect absorber with that gap, a film's efficiency would be 4.0%.", "Without the coupling, by the same functional and shift, absorption would reach 1 per μm at 4.00 eV, which is 0.04 eV above its band gap of 3.96 eV; the spread between polarisations would be 0.10 eV; the index at 589 nm would be 2.12; the Abbe number would be 15.3; a film's efficiency would be 0.0%.", "The remaining notes are on the crystal's structure and ground state.", "The crystal's relaxation moved far from the starting structure."]}, "run_times": {"this_property": ["r²SCAN single point, 2 runs (10 atoms): 16 s (3×3×3 k-mesh) and 41 s (5×5×5 k-mesh) on 4 vCPUs (Intel Xeon).", "r²SCAN single point with band energies, 2 runs (10 atoms, 3×3×3 k-mesh): 13 s (bands at 6 k-points) and 27 s (bands at 47 k-points) on 4 vCPUs (Intel Xeon).", "HSE06 single point with band energies (10 atoms, 16 k-points, bands at 3 k-points): 25 s on 16 vCPUs (Intel Xeon).", "r²SCAN+SOC single point with band energies (10 atoms, 3×3×3 k-mesh, with a search for the band edges over many further k-points): 12 s on 16 vCPUs (Intel Xeon).", "r²SCAN+SOC single point with independent-particle optics (10 atoms, 50 k-points, 1,350-point k-mesh for the optics, 218 bands): 12 min on 16 vCPUs (Intel Xeon).", "r²SCAN single point with independent-particle optics (10 atoms, 50 k-points, 1,350-point k-mesh for the optics, 109 bands): 1.7 min on 16 vCPUs (Intel Xeon).", "r²SCAN single point with independent-particle optics (10 atoms, 4×4×4 k-mesh, 109 bands, k·p interpolation between the k-points): 1.7 min on 4 vCPUs (Intel Xeon).", "Together these used 4.2 vCPU-hours."]}}